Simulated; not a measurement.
{"formula": "Sr2RuO5", "space_group": "Pnma", "property": "surface energy and band edges", "of": {"face": "(1 0 0)", "termination": "2 O, with Sr (out of SrRu) at 0.25 Å, O at 0.54 Å, Ru (out of SrRu) at 1.12 Å and SrO at 2.22 Å beneath it as cut"}, "method": {"name": "r²SCAN on a slab, with HSE06 for the band edges that are marked so", "program": "dft", "known_error": "Magnets with a gap are untested, and on ten faces of other crystals ionisation energies were on average 0.8 eV too low in r²SCAN and 0.4 eV off in HSE06, and up to 1.7 and 1.1 too low."}, "notes": ["The slab was started in the crystal's magnetic order, and no other was tried at the face.", "The band edges given are the crystal's own.", "The surface stress is rough: in our test on one face of a metal, it went from 0.8 to 1.9 N/m with the mesh and the thickness.", "The moments are sizes, for each element's outermost atoms, however deep those lie. Each is within a sphere whose radius is about 0.4 of its atom's shortest bond, so a change in that bond at the face changes the value by that alone.", "The cut isn't flat, but goes round some atoms.", "The cut breaks 26.6 Sr–O (2.47 to 2.76 Å) bonds per nm², for the two new faces together.", "The slab's atoms weren't shaken in DFT, so any distortion that orders the orbitals at the face may have been missed. In our tests with a U on six faces whose ions have a choice of orbitals, shaking lowered two surface energies, by 12 and 23%.", "The slab is bare and stoichiometric. A learned potential (PET-OMat) chose its cut and starting positions, from which r²SCAN relaxed it, with its middle held. A reconstruction may have been missed.", "The remaining notes are on the crystal's structure and ground state.", "r²SCAN can choose the wrong magnetic order, or give one to a crystal that really has none."], "caution": "Some of these results are doubtful; see the notes after them.", "structure": {"cell": {"a": 7.058, "b": 5.542, "c": 10.857}, "sites": [["Sr", "4c", 0.0351, 0.25, 0.2062], ["Sr", "4c", 0.3136, 0.25, 0.9167], ["Ru", "4c", 0.3091, 0.25, 0.5638], ["O", "4a", 0, 0, 0], ["O", "4c", 0.2266, 0.25, 0.3971], ["O", "4c", 0.4657, 0.25, 0.6987], ["O", "8d", 0.1504, 0.0056, 0.6144]], "relaxed_in": "r²SCAN", "starting_structure": "a calculated one from the Alexandria database", "slab": {"atoms": 192, "thickness_A": 21.2, "surface_cell": {"a": 10.86, "b": 11.08, "gamma": 90.0}}}, "values": {"surface_energy_J_per_m2": 0.66, "ionisation_energy_eV": 4.6, "electron_affinity_eV": 4.35, "ionisation_energy_hse06_eV": 4.99, "electron_affinity_hse06_eV": 3.45, "work_function_eV": 4.53, "gap_at_face_eV": 0.0, "tensile_surface_stress_averaged_over_directions_N_per_m": 0.7, "outer_atoms_move_out_from_slab_middle_A": {"O": -0.1}, "moment_within_spheres_of_topmost_atoms_μB": {"Ru": 0.62}, "their_moment_within_spheres_in_the_crystal_μB": {"Ru": 0.93}}, "ground_state": {"method": "r²SCAN", "program": "dft", "energy_above_hull_meV_per_atom": 14, "magnetic_order": "antiferromagnetic"}, "notes_on_the_results": {"notes": ["Relaxed in a learned potential, the crystal itself gains a little by distorting, which may have lowered this surface energy by up to 0.03 J/m².", "The slab has next to no gap. That may be because its faces have states of their own, but also because its d or f electrons have filled other orbitals than in the crystal, so all its values are doubtful.", "HSE06 was run on a mesh that is coarse for a slab with no gap, so its band edges are less sure.", "HSE06 changes the step in potential across the face by 0.7 eV, far more than usual, so its band edges are less sure.", "The surface stress isn't converged with thickness: a thinner slab gives 0.4 N/m.", "The remaining notes are on the crystal's structure and ground state.", "In its magnetic order, a distortion shifts atoms by up to 0.01 Å, which is averaged out in the structure that is given.", "Without a U, the gap in r²SCAN of a compound with moments on an open d shell can be several times too narrow.", "The ground state leaves out spin–orbit coupling, which is strong on Ru, and can change or remove the moments, and with them the order and any gap."]}, "run_times": {"this_property": ["The learned potential PET-OMat, first guess at the structure, which DFT may not use (64 atoms): 16 s on 4 vCPUs (AMD EPYC).", "The learned potential PET-OMat, screening and relaxations of candidate slabs, 5 runs: from 11 s (at most 96 atoms) to 13 min (at most 200 atoms, 7 faces) on 16 vCPUs, summing to 23 min.", "r²SCAN relaxation in a fixed cell, 7 runs (spin-polarised, cell with vacuum): from 2.7 min (64 atoms, 8 k-points, 7 steps) to 16 min (192 atoms, 12 k-points, 12 steps) on 16 vCPUs, summing to 56 min.", "r²SCAN relaxation in a fixed cell (192 atoms, 16 k-points, spin-polarised, cell with vacuum, 8 steps): 11 min on 32 vCPUs (AMD EPYC).", "r²SCAN single point, 11 runs (spin-polarised): from 32 s (64 atoms, 6 k-points, cell with vacuum) to 17 min (128 atoms, 25 k-points, cell with vacuum) on 16 vCPUs, summing to 62 min.", "r²SCAN single point (192 atoms, 25 k-points, spin-polarised, cell with vacuum): 12 min on 32 vCPUs (Intel Xeon).", "r²SCAN single point with band energies, 4 runs (spin-polarised): from 31 s (64 atoms, 12 k-points, bands at 1 k-point) to 20 min (192 atoms, 25 k-points, bands at 14 k-points, cell with vacuum) on 16 vCPUs, summing to 30 min.", "r²SCAN single point with band energies (192 atoms, 25 k-points, bands at 12 k-points, spin-polarised, cell with vacuum): 22 min on 32 vCPUs (Intel Xeon).", "HSE06 single point with band energies (64 atoms, 6 k-points, bands at 3 k-points, spin-polarised): 1.9 min on 32 vCPUs (AMD EPYC).", "HSE06 single point, out of memory (128 atoms, 4 k-points, spin-polarised, cell with vacuum): 2.0 min on 16 vCPUs (Intel Xeon).", "HSE06 single point (64 atoms, 6 k-points, spin-polarised, cell with vacuum): 9.3 min on 16 vCPUs (Intel Xeon).", "HSE06 single point (128 atoms, 4 k-points, spin-polarised, cell with vacuum): 12 min on 32 vCPUs (AMD EPYC).", "Together these used 80 vCPU-hours.", "These runs were for 3 cuts of its faces together."]}}